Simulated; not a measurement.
{"material": "amorphous Zr₆₃Si₃₁Hf₆ oxide", "nominal_atomic_percent": {"Hf": 2.0, "O": 66.67, "Si": 10.33, "Zr": 21.0}, "how_its_cells_were_made": "The learned potential PET-MAD-S 1.6 cooled 6 melts of about 100 atoms (starting temperature 3400 to 4100 K) at 74 to 90 K/ps, with its pressure corrected to DFT's, to 45% of their starting temperature, and then to 300 K in a few ps. VASP, in r²SCAN+rVV10 without spin, then relaxed each glass's atoms and volume at 0 K. Springs kept the hot anions from pairing. So fast a quench leaves more disorder than a real glass has, and the composition may really crystallise or unmix.", "cell": "Number 1 of 6. One cell's values scatter about the glass's.", "atoms_in_the_cell": {"Hf": 2, "O": 66, "Si": 10, "Zr": 21}, "structure": {"method": "A learned potential's quench, last relaxed in r²SCAN+rVV10 by our DFT code.", "cubic_cell_side_angstrom": 10.869, "positions_angstrom": {"Hf": [[4.04, 10.7, 5.44], [4.97, 6.07, 8.82]], "O": [[9.68, 1.24, 4.27], [2.56, 8.4, 0.03], [1.0, 7.49, 4.34], [6.73, 5.06, 8.89], [1.46, 5.26, 6.05], [10.44, 9.48, 4.55], [10.3, 1.45, 9.79], [7.21, 1.04, 4.63], [7.34, 6.36, 4.68], [0.05, 5.74, 8.25], [5.27, 9.81, 6.67], [2.68, 9.16, 5.37], [6.92, 10.34, 8.5], [5.25, 9.0, 4.33], [0.92, 10.43, 10.5], [3.98, 4.33, 6.08], [3.11, 8.29, 2.88], [5.33, 6.86, 3.08], [5.83, 6.45, 0.1], [4.96, 4.01, 3.42], [9.55, 3.65, 8.83], [2.15, 3.86, 3.87], [1.06, 8.2, 7.8], [9.35, 9.8, 9.98], [5.22, 8.26, 8.83], [10.7, 5.62, 1.62], [7.93, 2.86, 3.19], [9.71, 0.39, 1.26], [10.38, 2.93, 6.05], [8.07, 1.39, 6.93], [7.72, 1.81, 9.54], [8.6, 6.24, 10.61], [4.29, 0.2, 10.45], [2.44, 10.46, 1.8], [5.58, 1.56, 8.17], [8.95, 3.12, 0.53], [4.03, 4.03, 9.06], [7.77, 7.85, 1.39], [9.67, 10.05, 7.09], [9.34, 7.49, 3.23], [9.33, 4.68, 4.28], [3.06, 6.54, 7.82], [0.53, 8.83, 1.77], [5.26, 9.0, 1.45], [7.65, 8.84, 5.48], [8.03, 9.96, 3.23], [4.58, 1.81, 5.63], [9.74, 7.0, 5.72], [2.0, 2.81, 6.14], [3.54, 6.35, 10.22], [6.29, 1.14, 1.93], [5.76, 6.55, 6.88], [8.36, 7.55, 8.09], [8.55, 4.87, 6.63], [0.01, 7.64, 10.24], [2.76, 3.1, 0.56], [3.76, 6.73, 5.03], [0.13, 3.08, 2.61], [7.57, 5.35, 1.91], [1.91, 2.91, 8.69], [1.53, 4.89, 10.32], [2.9, 5.85, 1.92], [6.56, 3.64, 5.38], [1.71, 0.55, 4.37], [4.35, 0.57, 3.51], [3.33, 0.45, 7.46]], "Si": [[7.3, 6.41, 0.73], [10.25, 0.08, 10.65], [2.65, 3.72, 9.94], [9.11, 2.53, 9.93], [4.24, 7.81, 3.92], [1.64, 9.52, 0.73], [8.73, 5.78, 5.31], [7.15, 1.07, 8.23], [10.31, 7.85, 4.46], [2.51, 4.2, 5.4]], "Zr": [[1.56, 9.55, 3.62], [9.18, 4.19, 2.22], [0.44, 3.91, 7.57], [2.08, 7.31, 6.25], [6.58, 8.31, 7.2], [8.23, 0.92, 2.49], [8.56, 5.52, 8.63], [10.0, 8.71, 8.43], [5.47, 5.28, 4.83], [8.37, 2.83, 5.35], [5.65, 2.2, 3.84], [4.62, 10.8, 1.52], [1.69, 6.81, 9.42], [7.13, 8.21, 3.44], [1.68, 4.39, 1.75], [4.08, 7.23, 1.08], [4.78, 10.34, 8.7], [3.85, 2.43, 7.42], [9.92, 7.41, 1.13], [8.72, 10.55, 5.41], [0.66, 2.22, 4.41]]}}, "density": {"method": "The volume that VASP's r²SCAN+rVV10 gave after the learned potential's quench.", "known_error": "It was 4% from the measured density (root mean square) in 45 oxide glasses and dense films.", "g_per_cm3": 4.67}, "thermal_conductivity": {"method": "Calculated by the harmonic theory of Allen and Feldman, in r²SCAN+rVV10 without spin, by our plane-wave PAW DFT code. That relaxed the cell's atoms again at its volume, to 0.003 eV/Å, and found its force constants by perturbation theory, at 500 eV and Γ. They were interpolated to 4×4×4 wavevectors, with the long-ranged forces of the Born charges. A mode's diffusivity sums its couplings to the others by the heat flux, and we gave that sum's delta function a Gaussian's standard deviation of 1.2 meV, which is four spacings of the lower half of the modes. The modes have Bose–Einstein statistics, and the structure is frozen at every temperature. Anharmonicity, the long free paths of sound waves, any electrons' heat and a film's interfaces are left out.", "known_error": "It usually reads low, and it failed its check on films. For about 55 bulk oxide glasses at room temperature, it gave a median 0.8 of the measured value, and 0.65 to 1.1 for eight in ten. About a quarter of those were measured as diffusivities, which we multiplied by our own heat capacities. For 19 oxide and nitride films the median was 0.8 too, but that range was 0.5 to 1.6, and it predicted the changes between one laboratory's films no better than assuming none. In–Zn and In–Ga–Zn oxides read 0.45 to 0.75, and no oxide of Hf or Zr could be checked. Other temperatures are nearly unchecked, and the cold values can be much lower still, as Si₃N₄'s was at 100 K.", "at_300_k_w_per_m_k": 0.832, "along_x_y_and_z_at_300_k_w_per_m_k": [0.815, 0.852, 0.829], "by_temperature_w_per_m_k": {"100 K": 0.408, "150 K": 0.574, "200 K": 0.691, "250 K": 0.773, "300 K": 0.832, "400 K": 0.907, "500 K": 0.95, "600 K": 0.976}}, "dielectric_response": {"method": "Perturbation theory in r²SCAN+rVV10 by our DFT code, on a shifted 2×2×2 mesh, with the ions' part from the harmonic modes at Γ. One soft mode can dominate that part in a cell.", "known_error": "These weren't themselves checked against measurements. In 356 oxide cells both constants were a median 2% above those of a method in VASP, whose static constant erred by about 25% against measured oxides. That one was 1.6 to 1.8 times too high for five of nine films with much La or Zr, and only 0.4 to 0.6 of the four highest measured constants, those of Nb₂O₅, SrTa₂O₆, LaLuO₃ and a bismuth borate.", "electronic_dielectric_constant": 3.81, "static_dielectric_constant": 15.7, "mean_born_charges_e": {"Hf": 5.11, "O": -2.25, "Si": 3.34, "Zr": 4.99}}, "run_times": ["r²SCAN+rVV10 relaxation, perturbation theory with a field and Allen–Feldman sums in our DFT code (99 atoms): 553 s on 16 vCPUs (AMD EPYC)."]}